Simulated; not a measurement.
{"property": "capture of carriers at a defect's level", "host": "monoclinic HfO₂", "formula": "HfO2", "space_group": "P2_1/c", "defect": "Ba on a site of Hf next to Zr on a site of Hf", "symbol": "Ba_Hf–Zr_Hf", "level": "(0/-1)", "series": ["Capture at the levels of Ba_Hf–Zr_Hf in monoclinic HfO₂", "Capture at the (0/-1) level of Ba_Hf in monoclinic HfO₂, alone and with a neighbouring defect", "Capture at the (0/-1) level of Zr_Hf in monoclinic HfO₂, alone and with a neighbouring defect"], "method": "Every value is calculated by DFT, and not measured, in our plane-wave PAW DFT code. Each is under its method's name: the screened hybrid HSE06; DD-r²SCAN, which is r²SCAN with a share of 1/ε∞ = 0.22 of unscreened exact exchange; the middle-range hybrid HISS; or plain r²SCAN, whose gap is too narrow. The cell has 144 sites, on r²SCAN's lattice, with one mean-value k-point and smooth cutoffs centred on 510 eV (HSE06 and HISS) and 540 eV (DD-r²SCAN and r²SCAN). Each charge's start came from a search of many sites, shapes and spins in r²SCAN and HSE06, on an earlier build. HSE06 relaxed those starts. To find two states that a downhill path joins, one charge's structure is then given the other charge and relaxed. Each method relaxed both states at those spins, and followed each along the line through the minima, with closed shells kept unpolarised. Lower electronic states were searched for at both minima's structures, and not at the other points. The points take a looser SCF tolerance than the default, which moved a test's energy by under 0.2 meV. Where the carrier leaves its orbital on the defect, the difference of the two curves is extended as a straight line. Levels have Kumagai and Oba's correction (Phys. Rev. B 89, 195205), and count from that method's own band edges. The ions beyond the cell are added, as a second vibration that a point charge displaces, to the relaxation energies, Huang–Rhys factors, light, barriers and cross-sections. Cross-sections follow Alkauskas, Yan and Van de Walle (Phys. Rev. B 90, 075202), on each method's anharmonic curves. All take HSE06's electron–phonon coupling with the bands within 26 meV of the edge, uncorrected for the cell's charge, and a point charge's Sommerfeld factor at HSE06's harmonic mean mass. That analysis is by our own code. There is no spin–orbit coupling, dispersion term, vibrational entropy or narrowing of the gap by vibrations.", "lab_check": {"result": "This kind missed most of the marks that were set before it was compared with measurements. Only its levels passed. The figures are HSE06's, mostly for Si, Ge and GaN, and no gate oxide or silicon nitride was checked.", "levels": "Passed in HSE06 and DD-r²SCAN, and missed in the other two. 55 of 57 were found, and missed by 0.13 eV on average (10% of the gap), and by up to 0.67. DD-r²SCAN's missed by 0.13, HISS's by 0.18 and r²SCAN's by 0.28. Differences within a host missed by 0.14 eV, which is 90% of their mean size, though those over 0.2 eV had the right sign in 93% of pairs. The only three in oxides (Ga₂O₃ and ZnO) were all about 0.4 eV too shallow (34 to 71% of their depth). HSE06's gaps of GaN and AlN are 8% too narrow, and the other hybrids' 5 to 16% too wide. Oxides' gaps may be further off.", "relaxation_energies": "Missed. 20 were too large by 0.17 eV on average (53% of the measured mean), as an offset and not a factor, and the other hybrids' were larger still. In GaN about 0.07 eV of that comes from how the measured ones are defined. Changes within a host were good to 28%, and those over 0.1 eV had the right sign in 96% of pairs. Ten phonon energies were 37% too low, largely as they leave out the ions beyond the cell.", "light": "Missed. All 16 energies were too low, by 0.45 eV on average (17%; DD-r²SCAN's missed by 12% and HISS's by 11%) and by up to 1.3 in ZnO, though changes over 0.2 eV within a host all had the right sign. Ten widths in GaN were within 11% on average, but their order was unreliable.", "cross_sections": "Missed badly. 30 of 44 got a value. The 16 that release under three times their relaxation energy were off by a median factor of 10, and by up to 10⁵. The other 14 were off by a median factor of about 6,000, and by up to 10¹⁰ or more, nearly all too low, as were all 7 at attractive centres.", "barriers": "Missed. The cross-sections' own had a value for only 11, which missed by 0.02 eV on average, or as much as their size. Of the 16 classical barriers on the curves, 8 were under 0.1 eV, and the rest were 0.12 to 2.3 eV. So a high barrier or a small cross-section here doesn't show that the real capture is slow."}, "known_error": "A random sample, of 69 levels of 25 defects, was repeated in HSE06 in a cell about twice as large, at one k-point. In gaps over 2 eV the levels moved by 0.3% of the gap on average, the relaxation energies by 1.5% of their mean and the barriers by 5% of theirs. In narrower gaps those were 1.3%, 7% and 27%, the last mostly in a few cases. Cross-sections typically moved under twofold, but at worst by over 10⁵ (in Ge). By the later, fuller set of those repeats, about one in nine distances between the minima, and one in seven Huang–Rhys factors, moved by 10% or more. Searching 26 crossings in all coordinates changed their barriers by about 20% of their mean, and lowered 5 by over 0.1 eV. In a small cell, VASP's HSE06 repeated 172 sums of the two relaxation energies to 0.3% of their mean in the wider gaps, and to 0.5% in the narrower. In one more it ended in another electronic state, and was 55% higher. A barrier that rests on an extended curve is rough. Searching 61 defects again, with three times the random moves, found a lower state at 7 of their 183 stable charges (4%).", "definitions": "Q is the mass-weighted distance along the straight line from the higher charge's minimum (x = 0) to the lower's (x = 1). A charge's relaxation energy is its energy at the other's structure above its own minimum. Its phonon energy is from the cell's curvature along Q about that minimum, and its Huang–Rhys factor counts the phonons in its relaxation. A barrier on the curves is the least classical energy at which the two states meet, with the carrier at its band's edge. Tunnelling or a crossing off the line can make a real activation energy far lower, and a repulsive centre's field adds to it. Marcus's is (released − λ)²/4λ, for the mean relaxation energy λ, where the two are within twofold. A capture is inverted if it releases more than the final charge's relaxation energy. Light's energies are vertical ones, between the level and that band's edge. They're given where they lie in the gap and both charges keep the carrier on the defect, and don't show that it glows. A width is at half height, for a Gaussian. It takes one vibration along the line for all those in the cell, and so is narrower than they would give wherever soft and stiff ones both take part. A cross-section is for direct capture by many phonons alone, into one final structure, and is the coefficient over √(3kT/m), with the density-of-states mass. It leaves out capture through excited or hydrogen-like states, other vibrations, Auger capture and light, so a real one can be far larger. The carrier is taken to be in its band, though many oxides trap holes by themselves. A host's atom between the sites, with an empty site beside it, has sometimes just swung aside by about 1 Å, with its bonds whole. A small v is a vacancy.", "notes_with_values_in_HSE06_unless_they_name_another_method": ["In this host HSE06 traps a hole with no defect, about 0.11 eV from its band's edge. So a defect binds one only by as much as its level is deeper than that.", "Some of these results are doubtful; see the notes after them."], "band_gap_eV": {"HSE06": 5.72, "DD-r²SCAN": 6.58, "HISS": 6.58, "r²SCAN": 4.59}, "level_above_valence_band_eV": {"HSE06": 1.63, "DD-r²SCAN": 1.95, "HISS": 2.24, "r²SCAN": 0.68}, "distance_between_the_minima_u½Å": {"HSE06": 4.88, "DD-r²SCAN": 4.62, "HISS": 4.71, "r²SCAN": 5.05}, "longest_move_of_an_atom_Å": {"HSE06": 0.48, "DD-r²SCAN": 0.45, "HISS": 0.47, "r²SCAN": 0.49}, "part_of_each_relaxation_energy_from_ions_beyond_the_cell_eV": 0.28, "states": [{"charge": 0, "net_spin_μB": 0, "structure_in_HSE06": "One O lies between the sites, with 1 O at 1.44 Å, 3 Hf at 2.08 to 2.81 Å and 1 Ba at 2.70 Å. One Ba lies 0.58 Å from a 7-fold site of Hf, with 8 O at 2.35 to 3.04 Å. One Zr lies on a 7-fold site of Hf, with 7 O at 1.93 to 2.28 Å. A 3-fold site of O is empty, 1.20 Å from the O, 1.53 Å from the Ba and 3.97 Å from the Zr.", "relaxation_energy_eV": {"HSE06": 2.2, "DD-r²SCAN": 2.34, "HISS": 2.81, "r²SCAN": 1.24}, "phonon_energy_meV": {"HSE06": 45, "DD-r²SCAN": 48, "HISS": 50, "r²SCAN": 40}, "Huang_Rhys_factor": {"HSE06": 46.0, "DD-r²SCAN": 47.0, "HISS": 54.0, "r²SCAN": 28.0}}, {"charge": -1, "net_spin_μB": 1, "structure_in_HSE06": "One Ba lies 0.38 Å from a 7-fold site of Hf, with 8 O at 2.36 to 3.29 Å. One Zr lies on a 7-fold site of Hf, with 7 O at 1.93 to 2.28 Å. Those two atoms are 3.92 Å apart.", "relaxation_energy_eV": {"HSE06": 4.03, "DD-r²SCAN": 4.17, "HISS": 4.42, "r²SCAN": 3.7}, "phonon_energy_meV": {"HSE06": 29, "DD-r²SCAN": 31, "HISS": 32, "r²SCAN": 26}, "Huang_Rhys_factor": {"HSE06": 130.0, "DD-r²SCAN": 130.0, "HISS": 130.0, "r²SCAN": 130.0}}], "electron_capture": {"reaction": "Ba_Hf–Zr_Hf(0) + e⁻ → Ba_Hf–Zr_Hf(-1)", "centre": "neutral", "energy_released_eV": {"HSE06": 4.09, "DD-r²SCAN": 4.63, "HISS": 4.34, "r²SCAN": 3.9}, "barrier_rests_on_an_extended_curve_in": "DD-r²SCAN, HISS and r²SCAN", "barrier_on_the_curves_eV": {"HSE06": 0.0, "DD-r²SCAN": 0.02, "HISS": 0.0, "r²SCAN": 0.0}, "Marcus's_barrier_eV": {"HSE06": 0.08, "DD-r²SCAN": 0.15, "HISS": 0.04}, "emitted_light_eV": {"HSE06": 0.06, "DD-r²SCAN": 0.47, "r²SCAN": 0.2}, "no_cross_section": "No usable electron–phonon coupling was obtained."}, "hole_capture": {"reaction": "Ba_Hf–Zr_Hf(-1) + h⁺ → Ba_Hf–Zr_Hf(0)", "centre": "attractive", "energy_released_eV": {"HSE06": 1.63, "DD-r²SCAN": 1.95, "HISS": 2.24, "r²SCAN": 0.68}, "barrier_on_the_curves_eV": {"DD-r²SCAN": 0.05, "HISS": 0.08}, "Marcus's_barrier_eV": {"HSE06": 0.18, "DD-r²SCAN": 0.13, "HISS": 0.13}, "absorbed_light_that_frees_the_carrier_eV": {"HSE06": 5.66, "DD-r²SCAN": 6.11, "r²SCAN": 4.38}, "doubts_on_the_cross_section": "An attractive centre often captures much faster through its hydrogen-like states.", "direct_multiphonon_cross_section_at_300_K_cm²": {"HSE06": 7.1e-16, "DD-r²SCAN": 7.7e-15, "HISS": 2.7e-15, "r²SCAN": 1e-17}, "its_range_among_the_hybrids_in_decades": 1.0, "in_HSE06": {"coupling_eV_per_u½Å": 0.0059, "coupling_taken_at": "Ba_Hf–Zr_Hf(0)", "Sommerfeld_factor_at_300_K": 15.0, "coefficient_at_300_K_cm³_per_s": 4.7e-09, "cross_section_cm²": {"150 K": 2.4e-16, "450 K": 1.2e-15}, "its_activation_energy_near_300_K_eV": 0.04}}, "agreement_between_methods": {"the_level_lies": {"in the gap's lower half": "HSE06, DD-r²SCAN, HISS and r²SCAN"}, "the_lower_barrier_on_the_curves_is": {"the electron's": "HSE06, HISS and r²SCAN", "neither, within 0.05 eV or both too high": "DD-r²SCAN"}, "the_electron's_capture_is": {"inverted": "HSE06, DD-r²SCAN and r²SCAN", "not inverted": "HISS"}, "the_hole's_capture_is": {"not inverted": "HSE06, DD-r²SCAN, HISS and r²SCAN"}, "range_of_λ_among_the_hybrids_as_percent_of_its_mean": 15}, "atoms_in_HSE06": {"orbital_that_takes_the_carrier": "By Löwdin's projections at x = 0.4 and one k-point, which can make like atoms differ, it has 44% on O2 (mostly p) and 40% on O1 (mostly p), and 1% on the half of the atoms that is furthest from the defect.", "bonds_and_near_distances_that_change_most_Å_from_0_to_-1": ["O1–O2 1.444 → 2.046", "O1–Ba1 2.700 → 2.425", "O11–Ba1 3.042 → 3.288", "O13–Ba1 2.821 → 2.670", "O12–Ba1 3.373 → 3.523", "Hf3–O2 2.252 → 2.120"], "columns": "atom | place at x = 0, in Å from the defect's middle | move to x = 1, in Å | moments at x = 0 and 1, in μB | Bader charges likewise", "nearest_atoms": ["O1 | 0.84 -1.35 0.57 | -0.36 0.23 -0.23 | 0.00 0.43 | -0.77 -1.10", "Zr1 | 0.93 2.68 -0.54 | 0.01 -0.01 0.00 | 0.00 0.00 | 2.69 2.69", "Ba1 | -1.52 -0.29 -0.21 | -0.18 0.09 0.01 | 0.00 0.04 | 1.58 1.57", "O2 | 2.13 -1.37 1.21 | 0.15 -0.05 0.05 | 0.00 0.47 | -0.74 -1.09", "O3 | -0.80 1.86 -0.81 | 0.01 0.02 -0.01 | 0.00 0.00 | -1.32 -1.32", "O4 | -0.20 4.24 0.16 | 0.01 0.01 -0.01 | 0.00 0.00 | -1.35 -1.35", "Hf1 | 0.97 -2.89 -0.81 | 0.01 0.13 0.13 | 0.00 0.00 | 2.73 2.75", "Hf2 | 0.48 -0.28 2.38 | 0.06 -0.07 -0.11 | 0.00 0.00 | 2.71 2.73", "O5 | 0.25 3.29 -2.51 | 0.01 -0.01 -0.02 | 0.00 0.00 | -1.35 -1.36", "O6 | 2.54 3.78 -1.53 | 0.00 -0.01 0.00 | 0.00 0.00 | -1.41 -1.41", "O7 | 1.54 1.17 0.94 | 0.06 0.04 0.00 | 0.00 0.00 | -1.41 -1.41", "O8 | 2.08 3.70 1.12 | 0.00 0.01 0.00 | 0.00 0.00 | -1.41 -1.41", "O9 | 2.01 1.05 -1.73 | 0.00 -0.01 0.00 | 0.00 0.00 | -1.41 -1.41", "O10 | -2.81 -1.63 -1.71 | -0.01 -0.02 -0.03 | 0.00 0.00 | -1.38 -1.39", "O11 | 0.06 -1.81 -2.33 | 0.05 -0.06 -0.06 | 0.00 0.00 | -1.39 -1.38", "O12 | -0.89 -3.56 -0.78 | 0.04 -0.02 -0.01 | 0.00 0.00 | -1.37 -1.37", "O13 | -3.59 1.20 0.99 | -0.03 0.01 0.01 | 0.00 0.00 | -1.39 -1.40", "Hf3 | 2.74 -3.06 2.56 | 0.01 0.03 -0.01 | 0.00 0.01 | 2.76 2.76"]}, "curves_in_HSE06": {"columns": "x | Q in u½Å | the cell's energy in eV above its own minimum, of Ba_Hf–Zr_Hf(0) | of Ba_Hf–Zr_Hf(-1). Brackets mark a point that the curve leaves out, as one charge's electrons are changing their state there or before it, and a dash one that wasn't obtained.", "points": ["-0.53 | -2.60 | 2.650 | –", "-0.42 | -2.03 | 1.442 | –", "-0.29 | -1.43 | 0.634 | –", "-0.18 | -0.89 | 0.219 | (4.424)", "0.00 | 0.00 | 0.000 | 3.746", "0.20 | 0.98 | 0.187 | 2.297", "0.40 | 1.95 | 0.619 | 1.171", "0.60 | 2.93 | 1.135 | 0.468", "0.80 | 3.90 | 1.596 | 0.106", "1.00 | 4.88 | 1.918 | 0.000", "1.22 | 5.98 | (2.154) | 0.110", "1.54 | 7.50 | (2.453) | 0.545", "1.91 | 9.31 | (3.067) | 1.337", "2.34 | 11.41 | – | 2.776"]}, "host_crystal": {"primitive_cell_Å": ["5.1136 0.0000 -0.0068", "0.0000 5.1816 0.0000", "-0.8647 0.0000 5.2237"], "supercell_matrix": [[-1, 2, -1], [1, 2, 1], [2, -1, -1]], "nearest_image_Å": 12.4, "means_over_directions_in_r²SCAN": {"optical_permittivity": 4.55, "static_permittivity": 17.6, "mean_longitudinal_optical_phonon_meV": 83}, "masses_of_one_band_and_valley_in_HSE06": {"electron": {"density_of_states": 1.6, "harmonic_mean": 1.3}, "hole": {"density_of_states": 3.1, "harmonic_mean": 2.7}}}, "notes_on_the_results": {"notes_with_values_in_HSE06_unless_they_name_another_method": ["At the other charge's structure Ba_Hf–Zr_Hf(0) has a lower electronic state than the one whose values are given: by 0.55 eV in HSE06 (net spin 0 μB), 0.65 eV in DD-r²SCAN (net spin 0 μB), 0.64 eV in HISS (net spin 0 μB) and 0.38 eV in r²SCAN (net spin 2 μB).", "Ba_Hf–Zr_Hf(-1) is never the lowest charge (a negative U), by at least 0.04 eV: 0 and -2 are equal at 1.59 eV from the valence band's edge.", "In HISS the carrier changes its orbital on the defect between the minima. The curves keep to one orbital, so barriers beyond that change are less sure.", "In r²SCAN the relaxation energy of Ba_Hf–Zr_Hf(0) is from a calculated point that the curves leave out, where the carrier has partly spread. The extended curve passes above it, at 1.37 eV, since the spreading lowers that point and the extension can overshoot."]}, "run_times": ["HSE06 relaxation and search for lower electronic states in our DFT code, 3 runs (144 atoms): 37 to 49 s each on one H100.", "HSE06 in our DFT code: both charges' relaxations, the points of both curves, and the searches for lower electronic states (144 atoms): 298 s on one H100.", "HSE06 relaxation of the perfect supercell, and band edges in the primitive cell, in our DFT code (144 atoms): 19 s on one H200.", "HSE06 electron–phonon couplings with the band edges in our DFT code (144 atoms): 71 s on one H100.", "DD-r²SCAN in our DFT code: both charges' relaxations, the points of both curves, and the searches for lower electronic states (144 atoms): 324 s on one H100.", "DD-r²SCAN relaxation of the perfect supercell, and band edges in the primitive cell, in our DFT code (144 atoms): 17 s on one H200.", "HISS in our DFT code: both charges' relaxations, the points of both curves, and the searches for lower electronic states (144 atoms): 303 s on one H100.", "HISS relaxation of the perfect supercell, and band edges in the primitive cell, in our DFT code (144 atoms): 49 s on one H200.", "r²SCAN in our DFT code: both charges' relaxations, the points of both curves, and the searches for lower electronic states (144 atoms): 1,396 s on 32 vCPUs (AMD EPYC 9755).", "r²SCAN relaxation of the perfect supercell, and band edges in the primitive cell, in our DFT code (144 atoms): 20 s on 32 vCPUs (AMD EPYC)."]}